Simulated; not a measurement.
{"formula": "Li3Pm2YTe6", "space_group": "C2/m", "property": "relaxed structure and formation energy", "method": {"name": "r²SCAN+rVV10", "program": "our DFT code"}, "notes": ["A learned potential took the relaxation's first steps, and DFT finished it. No distortion of lower symmetry was looked for, except any that an order of spins or orbitals brings, so the crystal may be unstable against one.", "The values with spin–orbit coupling rest on a further run, with no atom moved. All the others leave it out. In our tests on six compounds, our DFT code and VASP differed by 0.01 eV per atom on average in the coupling's effect on the formation energy.", "The hull is built from a list of measured and predicted phases of these elements, in the same method. Most of those were relaxed by a learned potential and then loosely by DFT, which in a few left the potential's cell as it was.", "The density takes Pm's mass number as 145.", "A label such as Li1 counts that element's sites, in the structure's order.", "The formation energy is relative to bcc Li, double hcp Pm, hcp Y (ferromagnetic in r²SCAN+rVV10, unlike the real metal; the moments lower that metal by about 40 meV per Y atom) and trigonal Te.", "Our list of phases has no other structure of this formula, so none was compared.", "Pm is calculated as trivalent, with its 4f electrons held in the core, so their moment and levels are left out. Its PAW file is pslibrary's, regenerated with an added f projector that was set by agreement with VASP.", "Holding 4f in the core leaves false steps in formation energy from one lanthanide to the next. The energy above the hull mostly cancels these steps. A frozen 4f shell overstates the lanthanides' contraction. In our r²SCAN tests against measured cells, insulators' volumes were typically 2% too large with Pr or Nd and 1 to 2% too small with Dy to Tm, against 0.5% too large with Y, La or Lu.", "Promethium has no stable isotope, so this crystal is radioactive.", "Without spin–orbit coupling, a narrow gap in r²SCAN+rVV10 of a compound of Sb, Te, Hg or Tl can be too wide as well as too narrow.", "With spin–orbit coupling a gap in r²SCAN+rVV10 is usually too narrow, so it needn't be nearer the real one than the gap without.", "Its values with spin–orbit coupling are our DFT code's without it, plus the changes that VASP finds in r²SCAN, since our DFT code can't add it with our PAW files that hold 4f electrons in the core."], "structure": {"cell": {"a": 7.592, "b": 13.149, "c": 7.481, "beta": 109.73}, "sites": [["Li", "2a", 0, 0, 0], ["Li", "4g", 0, 0.333, 0], ["Pm", "4h", 0, 0.1667, 0.5], ["Y", "2d", 0, 0.5, 0.5], ["Te", "4i", 0.2583, 0, 0.7581], ["Te", "8j", 0.2499, 0.1638, 0.2408]], "relaxed_in": "r²SCAN+rVV10", "before_relaxation": {"source": "a calculated one from the Alexandria database", "space_group": "C2/m", "cell": {"a": 7.63, "b": 13.217, "c": 7.524, "beta": 109.77}, "sites": [["Li", "2a", 0, 0, 0], ["Li", "4g", 0, 0.3326, 0], ["Pm", "4h", 0, 0.1666, 0.5], ["Y", "2d", 0, 0.5, 0.5], ["Te", "4i", 0.2587, 0, 0.7586], ["Te", "8j", 0.2497, 0.1639, 0.2406]]}}, "values": {"formation_energy_eV_per_atom": -1.53, "energy_above_hull_meV_per_atom": 0, "band_gap_eV": 1.1, "gap_is_direct": false, "least_direct_gap_eV": 1.74, "density_g_per_cm3": 5.5, "volume_Å3_per_atom": 29.29, "magnetic_order_without_4f_moments": "none", "formation_energy_with_spin_orbit_eV_per_atom": -1.517, "band_gap_with_spin_orbit_eV": 0.85, "least_direct_gap_with_spin_orbit_eV": 1.66, "dimensions_of_bonding": 3, "is_polar": false, "nearest_neighbours_Å": {"Li–Te": 3.03, "Y–Te": 3.08, "Pm–Te": 3.13}, "neighbours": {"Li1": "6 Te (4 at 3.03 and 2 at 3.09 Å) [LiTe₆ octahedron]", "Li2": "6 Te (2 at 3.03, 2 at 3.04 and 2 at 3.08 Å) [LiTe₆ octahedron]", "Pm": "6 Te (2 at 3.13 and 4 at 3.14 Å) [PmTe₆ octahedron]", "Y": "6 Te (2 at 3.08 and 4 at 3.09 Å) [YTe₆ octahedron]", "Te1": "3 Li (2 at 3.04 and 1 at 3.09 Å), 1 Y at 3.08 Å and 2 Pm at 3.13 Å", "Te2": "3 Li (2 at 3.03 and 1 at 3.08 Å), 1 Y at 3.09 Å and 2 Pm at 3.14 Å"}, "lowest_mixture_of_other_formulas": [{"formula": "Pm2Te3", "space_group": "Pnma", "share_of_atoms": 0.417, "formation_energy_eV_per_atom": -1.732, "structure_is_by_analogy": true}, {"formula": "LiYTe2", "space_group": "R-3m", "share_of_atoms": 0.333, "formation_energy_eV_per_atom": -1.532, "structure_is_by_analogy": true}, {"formula": "Li2Te", "space_group": "Fm-3m", "share_of_atoms": 0.25, "formation_energy_eV_per_atom": -1.178, "structure_is_from": "the Materials Project"}], "energy_above_that_mixture_meV_per_atom": -3}, "notes_on_the_results": {"notes": ["Through its 6 Te, each Li shares edges with 6 Li, 4 Pm and 2 Y, and corners with 4 Pm and 2 Y. Through its 6 Te, Pm shares edges with 6 Li, 3 Pm and 3 Y, and corners with 6 Li. Through its 6 Te, Y shares edges with 6 Li and 6 Pm, and corners with 6 Li.", "No moments survive from a start with parallel spins.", "The band gap is indirect, from Γ to the zone-boundary point k = (0.5, 0.5, −0.5). The least direct gap lies at the zone-boundary point k = (0.5, 0.5, −0.5). Here k is in the reciprocal axes of the conventional cell.", "In VASP's r²SCAN, the gap with spin–orbit coupling is 0.88 eV, against 1.13 eV without it. Its band edges weren't searched for again with spin–orbit coupling, so its gap with that may be too wide."], "on_the_method": {"known_error": "On compounds with a large volume per atom in our tests, it missed measured formation enthalpies by 0.06 eV per atom and volumes by 1.7% on average. Its competing phases and elements may have used any of our builds. Put on one zero, their energies agreed within 0.13 meV per atom in nine of ten, but about one magnetic run in fifty ended in another state."}}, "run_times": {"relaxation_and_ground_state": ["The learned potential PET-OMat, first guess at the structure, which DFT may not use (12 atoms): 12 s on 4 vCPUs (Intel Xeon).", "Our DFT code, r²SCAN+rVV10 single point (12 atoms, 3×3×3 k-mesh, spin-polarised): 21 s on 4 vCPUs (Intel Xeon).", "Our DFT code, r²SCAN+rVV10 single point (12 atoms, 5×5×5 k-mesh): 10 s on 16 vCPUs (Intel Xeon).", "Our DFT code, r²SCAN+rVV10 relaxation (12 atoms, 3×3×3 k-mesh, 5 steps): 5 s on 16 vCPUs (AMD EPYC).", "Our DFT code, r²SCAN+rVV10 single point with band energies, 2 runs (12 atoms, 3×3×3 k-mesh): 9 s (bands at 28 k-points) and 11 s (bands at 77 k-points) on 16 vCPUs (Intel Xeon).", "Our DFT code, r²SCAN+rVV10 single point with band energies (12 atoms, 3×3×3 k-mesh, bands at 10 k-points): 14 s on 4 vCPUs (Intel Xeon)."]}}